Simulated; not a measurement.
{"formula": "La2Au4Zn3Al", "space_group": "P-4m2", "property": "Mössbauer parameters", "of": {"nucleus": "197Au"}, "method": {"name": "r²SCAN", "program": "dft", "known_error": "Those of linear gold(I) were 11 to 38% too small, and those of square-planar gold(III) up to 1.9 mm/s off, most of all where the measured one is near zero."}, "notes": ["Spin–orbit coupling is left out, which can move the gradients at and beside Au. In our tests it moved some heavy elements' by next to nothing, and Bi's in Bi₂Se₃ by over half.", "The line was fitted to shifts from −1.47 to +2.45 mm/s, so one outside that range may be further off."], "caution": "Some of these results are doubtful; see the notes after them.", "structure": {"cell": {"a": 4.489, "c": 10.282}, "sites": [["La", "2g", 0, 0.5, 0.2489], ["Au", "1a", 0, 0, 0], ["Au", "1b", 0.5, 0.5, 0], ["Au", "2g", 0, 0.5, 0.6269], ["Zn", "1c", 0.5, 0.5, 0.5], ["Zn", "2g", 0, 0.5, 0.8724], ["Al", "1d", 0, 0, 0.5]], "relaxed_in": "r²SCAN", "starting_structure": "a calculated one from the Alexandria database"}, "values": {"sites": {"Au1": {"isomer_shift_mm_per_s": null, "quadrupole_splitting_mm_per_s": 0.85, "Vzz_1e21_V_per_m2": 8.0, "asymmetry": 0, "Vzz_axis": "along c"}, "Au2": {"isomer_shift_mm_per_s": null, "quadrupole_splitting_mm_per_s": 0.76, "Vzz_1e21_V_per_m2": 7.21, "asymmetry": 0, "Vzz_axis": "along c"}, "Au3": {"isomer_shift_mm_per_s": null, "quadrupole_splitting_mm_per_s": -1.15, "Vzz_1e21_V_per_m2": -10.2, "asymmetry": 0.59, "Vzz_axis": "at right angles to c"}}}, "ground_state": {"method": "r²SCAN", "program": "dft", "energy_above_hull_meV_per_atom": 14, "magnetic_order": "none"}, "notes_on_the_results": {"notes": ["The parameters are for atoms at rest. Velocities are for the γ ray of 77.3 keV. The splitting has the sign of eQVzz, for the ground level's tabulated quadrupole moment Q of +547 mb (Stone, IAEA, INDC(NDS)-0833, 2021). A site's number counts its element's sites in the structure's order.", "At Au1 the isomer shift comes out as +4.32 mm/s.", "At Au2 the isomer shift comes out as +4.30 mm/s.", "At Au3 the isomer shift comes out as +5.02 mm/s.", "At Au3, a coarser mesh of k-points changes the quadrupole splitting by 0.06 mm/s.", "By Löwdin's projections in the DFT code, Au1's d orbitals hold 9.73 electrons, and dxy + dx²−y² − (dxz + dyz)/2 − dz² is +0.02, with z along the axis of Vzz; Au2's d orbitals hold 9.73 electrons, and dxy + dx²−y² − (dxz + dyz)/2 − dz² is +0.02, with z along the axis of Vzz; Au3's d orbitals hold 9.63 electrons, and dxy + dx²−y² − (dxz + dyz)/2 − dz² is +0.05, with z along the axis of Vzz. These counts move charge from anions to cations, so they compare only between sites with like neighbours, and to about 0.03 electron. A positive imbalance makes Vzz more positive, but uneven p orbitals, which aren't counted, often outweigh it.", "The isomer shift is against a source in Pt, from the density at the nucleus by a straight line that is fitted to the measured shifts of 12 sites. It misses those by nearly a fifth of their range, so the shift isn't given as a value."]}, "run_times": {"this_property": ["r²SCAN single point with electric field gradients (10 atoms, 1,960 k-points): 4.2 min on 4 vCPUs (Intel Xeon).", "r²SCAN single point with electric field gradients on a coarser k-mesh as a check (10 atoms, 968 k-points): 1.7 min on 4 vCPUs (Intel Xeon).", "r²SCAN single point (10 atoms, 432 k-points): 50 s on 4 vCPUs (AMD EPYC).", "Together these used 27 vCPU-minutes."]}}